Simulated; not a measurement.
{"formula": "Zr6Bi2P", "space_group": "P-62m", "property": "optical response and colour of a metal", "method": {"name": "r²SCAN", "program": "dft", "known_error": "In our tests on 21 metals, its reflectance near 633 nm missed the measured one by 4 percentage points in the median, but by 19 to 28 in copper, TiN and AuAl₂, and in an earlier test by 38 in VN."}, "notes": ["The spectrum is that of independent particles, without local fields or spin–orbit coupling. The free electrons' damping isn't calculated, but taken as 0.1 eV. The transitions between bands are smeared by 0.1 eV, and their lifetimes, which would smooth peaks and dips, are left out.", "A reflectance is a flat surface's at normal incidence, and the colour is that of its mirror reflection in daylight. They and ε are means over polarisations. The film is free-standing and has that mean ε, and the sunlight is AM1.5G. The sphere is far smaller than the wavelength, and a value for a range is a mean over photon energy. The dip is the lowest clear local minimum from 390 to 750 nm, and its place is only rough.", "The lowest plasmon is taken as the first energy at which ε₁ rises through zero with an ε₂ under 2, or under 5 if that zero is sharp. The strongest peak of energy loss can lie far higher. Over 8 eV ε₁ often grazes zero, so the plasmon can be many eV wide, and another zero could have counted. Its energy hasn't been tested against measurement."], "structure": {"cell": {"a": 7.711, "c": 3.864}, "sites": [["Zr", "3f", 0.2376, 0, 0], ["Zr", "3g", 0.625, 0, 0.5], ["Bi", "2c", "1/3", "2/3", 0], ["P", "1b", 0, 0, 0.5]], "relaxed_in": "r²SCAN", "starting_structure": "a calculated one from the Open Quantum Materials Database"}, "values": {"unscreened_plasma_energy_of_free_electrons_eV": 2.23, "least_unscreened_plasma_energy_over_polarisations_eV": 1.96, "polarisation_of_plasmon_and_onset": "along c", "lowest_plasmon_eV": 17.52, "interband_onset_eV": null, "reflectance_percent": {"450 nm": 39, "550 nm": 54, "633 nm": 58, "650 nm": 58}, "permittivity_at_633_nm": {"ε1": -1.5, "ε2": 25}, "dip_in_reflectance": {"wavelength_nm": 440, "reflectance_percent": 39}, "interband_ε2": {"0.5 eV": 43, "0.75 eV": 38, "1 eV": 26, "1.25 eV": 34, "1.5 eV": 32, "2 eV": 24, "3 eV": 13, "5 eV": 7.7}, "plasmonic_quality_−ε1/ε2_at_633_nm": 0.06, "colour_CIELAB": {"L*": 78, "a*": -2, "b*": 13, "C*": 14}, "sunlight_absorbed_by_an_opaque_piece_percent": 45, "daylight_through_a_10_nm_film_percent": 25, "width_of_hyperbolic_range_eV": 0.0, "absorption_of_a_small_sphere_in_water_um2_per_um3": {"400 to 700 nm": 15, "700 to 1350 nm": 3.8}, "mean_interband_ε2_from_800_to_2500_nm": 34}, "ground_state": {"method": "r²SCAN", "program": "dft", "energy_above_hull_meV_per_atom": 0, "magnetic_order": "none"}, "notes_on_the_results": {"notes": ["The free electrons' plasma energy is 2.23 eV (2.0 across c and 2.7 along c). The plasmon is given for light polarised along c, where the crystal conducts best. That polarisation's ε₁ first rises through zero at 0.50 eV, but with an ε₂ of 43 that is too damped to count as a plasmon. The lowest zero that is sharp, or has little loss, is the plasmon at 17.52 eV.", "Up to 8 eV, the mean ε₂ of the transitions between bands has local peaks of 18 at 3.7 eV and 11 at 6.2 eV. For light polarised along c, the ε₂ of the transitions between bands is already over 1 at 0.3 eV, the lowest energy that is looked at, so no onset is given. A clear window, in which it stays under 1 just above the plasmon, is looked for only where the plasmon lies under 5 eV.", "At 633 nm, depending on the polarisation, it reflects 60% across c and 54% along c, a contrast of 6 points.", "Between 0.5 and 5 eV, a small sphere of it in water absorbs with its most prominent peak at 4.86 eV, where its cross-section for each volume is 59 μm² per μm³ and ε is −0.93 + 7.5i for the polarisation that absorbs most. The sphere's plasmon needs ε₁ near −3.5 and a small ε₂.", "From 2.05 eV to 2.66 eV, ε₁ is negative for one polarisation and positive for another, and that is the widest of several such stretches. But to count as hyperbolic it has to be larger in size than ε₂ in both, and no such range is 0.05 eV wide. Within that stretch it comes nearest at 2.24 eV, where ε is −5.1 + 18i across c and 3.8 + 16i along c."]}, "run_times": {"this_property": ["r²SCAN single point with independent-particle optics (9 atoms, 396 k-points, 87 empty bands, k·p interpolation between the k-points): 25 min on 4 vCPUs (AMD EPYC)."]}}